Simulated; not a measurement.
{"formula": "SrScAs", "space_group": "P4/nmm", "property": "optical response and colour of a metal", "method": {"name": "r²SCAN+rVV10", "program": "dft", "known_error": "In our tests on 21 metals, its reflectance near 633 nm missed the measured one by 4 percentage points in the median, but by 19 to 28 in copper, TiN and AuAl₂, and in an earlier test by 38 in VN."}, "notes": ["The spectrum is that of independent particles, without local fields or spin–orbit coupling. The free electrons' damping isn't calculated, but taken as 0.1 eV. The transitions between bands are smeared by 0.1 eV, and their lifetimes, which would smooth peaks and dips, are left out.", "A reflectance is a flat surface's at normal incidence, and the colour is that of its mirror reflection in daylight. They and ε are means over polarisations. The film is free-standing and has that mean ε, and the sunlight is AM1.5G. The sphere is far smaller than the wavelength, and a value for a range is a mean over photon energy. The dip is the lowest clear local minimum from 390 to 750 nm, and its place is only rough.", "These are the figures of the magnetic order that is given, and can change much with that order. The plasma energy and colour can be far off if the moments are false. Local fields would change ε most for light polarised perpendicular to its layers.", "The lowest plasmon is taken as the first energy at which ε₁ rises through zero with an ε₂ under 2, or under 5 if that zero is sharp. The strongest peak of energy loss can lie far higher. Over 8 eV ε₁ often grazes zero, so the plasmon can be many eV wide, and another zero could have counted. Its energy hasn't been tested against measurement.", "The remaining notes are on the crystal's structure and ground state.", "r²SCAN+rVV10 can give a metal moments that are too large, or that the real one lacks, and can choose the wrong order."], "structure": {"origin_choice": 2, "cell": {"a": 4.257, "c": 9.709}, "sites": [["Sr", "2c", 0.25, 0.25, 0.3183], ["Sc", "2a", 0.75, 0.25, 0], ["As", "2c", 0.25, 0.25, 0.8144]], "relaxed_in": "r²SCAN+rVV10", "starting_structure": "a calculated one from the Alexandria database"}, "values": {"unscreened_plasma_energy_of_free_electrons_eV": 2.29, "least_unscreened_plasma_energy_over_polarisations_eV": 2.06, "polarisation_of_plasmon_and_onset": "across c", "lowest_plasmon_eV": 13.09, "interband_onset_eV": null, "reflectance_percent": {"450 nm": 29, "550 nm": 25, "633 nm": 19, "650 nm": 20}, "permittivity_at_633_nm": {"ε1": 4.0, "ε2": 3.7}, "dip_in_reflectance": {"wavelength_nm": 620, "reflectance_percent": 19}, "interband_ε2": {"0.5 eV": 12, "0.75 eV": 16, "1 eV": 12, "1.25 eV": 9.5, "1.5 eV": 6.3, "2 eV": 3.4, "3 eV": 6.4, "5 eV": 6.4}, "colour_CIELAB": {"L*": 57, "a*": -6, "b*": -7, "C*": 9}, "sunlight_absorbed_by_an_opaque_piece_percent": 67, "daylight_through_a_10_nm_film_percent": 60, "width_of_hyperbolic_range_eV": 0.0, "absorption_of_a_small_sphere_in_water_um2_per_um3": {"400 to 700 nm": 13, "700 to 1350 nm": 12}, "mean_interband_ε2_from_800_to_2500_nm": 12}, "ground_state": {"method": "r²SCAN+rVV10", "program": "dft", "energy_above_hull_meV_per_atom": 86, "magnetic_order": "ferromagnetic"}, "notes_on_the_results": {"notes": ["The free electrons' plasma energy is 2.29 eV (2.4 across c and 2.1 along c). The plasmon is given for light polarised across c, where the crystal conducts best. That polarisation's ε₁ first rises through zero at 0.53 eV, but with an ε₂ of 16 that is too damped to count as a plasmon. The lowest zero that is sharp, or has little loss, is the plasmon at 13.09 eV.", "Up to 8 eV, the mean ε₂ of the transitions between bands has local peaks of 17 at 0.7 eV and 8.7 at 4.0 eV. For light polarised across c, the ε₂ of the transitions between bands is already over 1 at 0.3 eV, the lowest energy that is looked at, so no onset is given. A clear window, in which it stays under 1 just above the plasmon, is looked for only where the plasmon lies under 5 eV.", "At 633 nm, depending on the polarisation, it reflects 21% across c and 16% along c, a contrast of 5 points.", "Between 0.5 and 5 eV, a small sphere of it in water absorbs with its most prominent peak at 1.71 eV, where its cross-section for each volume is 17 μm² per μm³ and ε is −1.4 + 4.5i for the polarisation that absorbs most. By 5 eV that cross-section has risen further, to 52. The sphere's plasmon needs ε₁ near −3.5 and a small ε₂.", "From 1.24 eV to 1.78 eV, ε₁ is negative for one polarisation and positive for another, and that is the widest of several such stretches. But to count as hyperbolic it has to be larger in size than ε₂ in both, and no such range is 0.05 eV wide. Within that stretch it comes nearest at 1.60 eV, where ε is 4.4 + 4.7i across c and −3.1 + 6.9i along c."]}, "run_times": {"this_property": ["r²SCAN+rVV10 single point with independent-particle optics (6 atoms, 512 k-points, 107 bands, k·p interpolation between the k-points, spin-polarised): 3.5 min on 4 vCPUs (Intel Xeon)."]}}